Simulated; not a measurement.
{"formula": "PuCCl", "space_group": "C2/m", "property": "Bader charges", "method": {"name": "r²SCAN+rVV10, with Bader's analysis of the density", "program": "our DFT code", "known_error": "In our tests on over 100 crystals, our DFT code's and VASP's mean charges of an element differed by 0.01 e in the median, and by about 0.3 e at most, in perchlorates, where our DFT code's match a calculation with all the electrons."}, "notes": ["A Bader charge is not an oxidation state: in a salt it's usually smaller, and in an alloy it also counts how the atoms share the space.", "Our own script averages the atoms' charges, and gives any maximum of the density on a bond between two like atoms of a non-metal or metalloid to those atoms.", "Electrons between the atoms, as in an electride, count as an atom's unless the density has a maximum there.", "The values leave out spin–orbit coupling.", "The remaining notes are on the crystal's structure and ground state.", "A partly filled 5f shell has several states in r²SCAN, and a calculation can end in one that is up to 0.1 eV per atom above the lowest, with another gap and another ranking of the magnetic orders. In our tests, r²SCAN's volumes for metals with moments on plutonium ran from 6% too small to 10% too large.", "The ground state's moments on plutonium are the spins alone, without the orbital moments that spin–orbit coupling brings. The real moments on plutonium, and their order, may be quite different, and in many such metals they vanish.", "DFT can miss strong correlation in the 5f bands of plutonium, so the real states at the Fermi level may be quite different.", "The ground state's two gaps alone don't show whether spin–orbit coupling has inverted the bands.", "Without a U, r²SCAN+rVV10 can turn an insulating oxide or halide with moments into a metal.", "r²SCAN+rVV10 can give a metal moments that are too large, or that the real one lacks, and can choose the wrong order."], "values": {"mean_charges_e": {"Pu": 1.77, "C": -1.06, "Cl": -0.71}, "mean_basin_volumes_Å3": {"Pu": 19.0, "C": 12.1, "Cl": 28.9}}, "structure": {"cell": {"a": 6.901, "b": 3.676, "c": 9.511, "beta": 94.16}, "sites": [["Pu", "4i", 0.1437, 0, 0.1606], ["C", "4i", 0.4262, 0, 0.042], ["Cl", "4i", 0.1718, 0, 0.6528]], "relaxed_in": "r²SCAN+rVV10", "starting_structure": "a calculated one from the Alexandria database"}, "ground_state": {"method": "r²SCAN+rVV10", "program": "our DFT code", "energy_above_hull_meV_per_atom": 0, "magnetic_order": "antiferromagnetic"}, "run_times": {"this_property": ["Our DFT code, r²SCAN+rVV10 single point with Bader charges (6 atoms, 784 k-points, spin-polarised): 2.3 min on 16 vCPUs (AMD EPYC)."]}}